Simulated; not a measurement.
{"formula": "TaNb6Au", "space_group": "Amm2", "property": "relaxed structure and formation energy", "method": {"name": "r²SCAN", "program": "our DFT code", "known_error": "On alloys and other crystals with few anions or none in our tests, it missed measured formation enthalpies by 0.05 eV per atom and volumes by 1.5% on average. Its competing phases and elements may have used any of our builds. Put on one zero, their energies agreed within 0.13 meV per atom in nine of ten, but about one magnetic run in fifty ended in another state."}, "notes": ["A learned potential took the relaxation's first steps, and DFT finished it. No distortion of lower symmetry was looked for, except any that an order of spins or orbitals brings, so the crystal may be unstable against one.", "The values with spin–orbit coupling rest on a further run, with no atom moved. All the others leave it out. In our tests on six compounds, our DFT code and VASP differed by 0.01 eV per atom on average in the coupling's effect on the formation energy.", "The hull is built from a list of measured and predicted phases of these elements, in the same method. Most of those were relaxed by a learned potential and then loosely by DFT, which in a few left the potential's cell as it was.", "In our tests the cohesive energies of 22 transition metals missed by 0.4 eV per atom on average, and a compound carries its elements' errors in proportion.", "The states at the Fermi level are averaged over about 0.1 eV.", "A label such as Nb1 counts that element's sites, in the structure's order.", "The formation energy is relative to bcc Ta, bcc Nb and fcc Au.", "Our list of phases has no other structure of this formula, so none was compared."], "structure": {"cell": {"a": 3.36, "b": 9.237, "c": 9.223}, "sites": [["Ta", "2a", 0, 0, 0], ["Nb", "2a", 0, 0, 0.4897], ["Nb", "2b", 0.5, 0, 0.2441], ["Nb", "4d", 0, 0.2436, 0.2448], ["Nb", "4e", 0.5, 0.2492, 0.4948], ["Au", "2b", 0.5, 0, 0.7463]], "relaxed_in": "r²SCAN", "before_relaxation": {"source": "a calculated one from the Alexandria database", "space_group": "Amm2", "cell": {"a": 3.38, "b": 9.28, "c": 9.264}, "sites": [["Ta", "2a", 0, 0, 0], ["Nb", "2a", 0, 0, 0.4889], ["Nb", "2b", 0.5, 0, 0.2438], ["Nb", "4d", 0, 0.2433, 0.2442], ["Nb", "4e", 0.5, 0.2492, 0.4944], ["Au", "2b", 0.5, 0, 0.7461]]}}, "values": {"formation_energy_eV_per_atom": -0.08, "energy_above_hull_meV_per_atom": 8, "cohesive_energy_eV_per_atom": 6.33, "band_gap_eV": 0.0, "states_at_fermi_level_per_eV_per_atom": 0.79, "unenhanced_sommerfeld_coefficient_mJ_per_K2_per_mol_of_atoms": 1.86, "density_g_per_cm3": 10.85, "volume_Å3_per_atom": 17.89, "magnetic_order": "none", "formation_energy_with_spin_orbit_eV_per_atom": -0.093, "band_gap_with_spin_orbit_eV": 0.0, "states_at_fermi_level_with_spin_orbit_per_eV_per_atom": 0.79, "dimensions_of_bonding": 3, "is_polar": true, "nearest_neighbours_Å": {"Nb–Nb": 2.81, "Ta–Nb": 2.81, "Ta–Au": 2.88}, "neighbours": {"Ta": "10 Nb at 2.81 to 3.34 Å, 2 Au at 2.88 Å and 2 Ta at 3.36 Å", "Nb1": "12 Nb at 2.82 to 3.36 Å and 2 Au at 2.90 Å", "Nb2": "12 Nb (6 at 2.81 to 2.82 and 6 at 3.26 to 3.36 Å) and 2 Ta at 2.81 Å", "Nb3": "10 Nb at 2.81 to 3.36 Å, 2 Au at 2.90 Å and 2 Ta at 3.19 and 3.34 Å", "Nb4": "10 Nb (6 at 2.85, 2 at 3.26 and 2 at 3.36 Å), 2 Ta at 2.86 Å and 2 Au at 3.26 and 3.27 Å", "Au": "2 Ta at 2.88 Å, 10 Nb (6 at 2.90, 2 at 3.26 and 2 at 3.27 Å) and 2 Au at 3.36 Å"}, "lowest_mixture_of_other_formulas": [{"formula": "TaNb12Au3", "space_group": "Pmmm", "share_of_atoms": 0.533, "formation_energy_eV_per_atom": -0.121, "structure_is_by_analogy": true}, {"formula": "TaNb14Au", "space_group": "P4/mmm", "share_of_atoms": 0.4, "formation_energy_eV_per_atom": -0.057, "structure_is_from": "Alexandria"}, {"formula": "Ta", "space_group": "P-42_1m", "share_of_atoms": 0.067, "formation_energy_eV_per_atom": -0.01, "lies_below_the_elements_reference": true, "structure_is_from": "the Materials Project"}], "energy_above_that_mixture_meV_per_atom": 8}, "notes_on_the_results": {"notes": ["The relaxed crystal is itself among the listed phases, one from Alexandria.", "No lower state came from starting with parallel or opposed spins."]}, "run_times": {"relaxation_and_ground_state": ["The learned potential PET-MAD, first guess at the structure, which DFT may not use (8 atoms): 8 s on 4 vCPUs (AMD EPYC).", "Our DFT code, r²SCAN single point, 14 runs (8 atoms): from 8 s (216 k-points, light settings) to 25 s (216 k-points, spin-polarised, light settings) on 4 vCPUs (AMD EPYC), summing to 4.2 min.", "Our DFT code, r²SCAN relaxation, 2 runs (8 atoms): 10 s (252 k-points, 6 steps) and 14 s (640 k-points, 5 steps) on 16 vCPUs (AMD EPYC).", "Our DFT code, r²SCAN single point with band energies (8 atoms, 288 k-points, bands at 247 k-points): 12 s on 16 vCPUs (AMD EPYC).", "Our DFT code, r²SCAN single point with density of states (8 atoms, 225 k-points, 1,800-point k-mesh for the density of states): 12 s on 16 vCPUs (AMD EPYC).", "Our DFT code, r²SCAN+SOC single point with density of states (8 atoms, 225 k-points, 1,800-point k-mesh for the density of states): 41 s on 16 vCPUs (AMD EPYC).", "Together these used 41 vCPU-minutes."]}}